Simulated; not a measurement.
{"formula": "MnGeBr4", "space_group": "C2/m", "property": "Bader charges", "method": {"name": "r²SCAN+U+rVV10 (U = 1.7 eV on Mn), with Bader's analysis of the density", "program": "our DFT code", "known_error": "In our tests on over 100 crystals, our DFT code's and VASP's mean charges of an element differed by 0.01 e in the median, and by about 0.3 e at most, in perchlorates, where our DFT code's match a calculation with all the electrons."}, "notes": ["Sites are numbered by element in the order of the structure's list, and are given only where an element's atoms differ by 0.05 e or more.", "A Bader charge is not an oxidation state: in a salt it's usually smaller, and in an alloy it also counts how the atoms share the space.", "Our own script averages the atoms' charges, and gives any maximum of the density on a bond between two like atoms of a non-metal or metalloid to those atoms.", "The remaining notes are on the crystal's structure and ground state.", "In our tests on five chlorides and bromides, the gap in r²SCAN with a U was up to 1.5 eV too narrow.", "r²SCAN+U+rVV10 can choose the wrong magnetic order, or give one to a crystal that really has none."], "structure": {"cell": {"a": 12.746, "b": 3.916, "c": 6.866, "beta": 100.37}, "sites": [["Mn", "2a", 0, 0, 0], ["Ge", "2d", 0, 0.5, 0.5], ["Br", "4i", 0.1256, 0, 0.3621], ["Br", "4i", 0.3783, 0, 0.117]], "relaxed_in": "r²SCAN+U+rVV10 (U = 1.7 eV on Mn)", "starting_structure": "a calculated one from the Alexandria database"}, "values": {"mean_charges_e": {"Mn": 1.35, "Ge": 1.0, "Br": -0.59}, "charges_of_unlike_sites_e": {"Br1": -0.56, "Br2": -0.62}, "mean_basin_volumes_Å3": {"Mn": 12.3, "Ge": 17.3, "Br": 34.6}}, "ground_state": {"method": "r²SCAN+U+rVV10", "program": "our DFT code", "energy_above_hull_meV_per_atom": 10, "magnetic_order": "antiferromagnetic"}, "run_times": {"this_property": ["Our DFT code, r²SCAN+U+rVV10 single point with Bader charges (12 atoms, 120 k-points, spin-polarised): 46 s on 16 vCPUs (Intel Xeon)."]}}